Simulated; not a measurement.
{"formula": "PdAl3", "space_group": "P2_1/m", "property": "orbital make-up of the electronic states", "method": {"name": "r²SCAN, with Löwdin's projections of the states", "program": "our DFT code", "known_error": "In our tests on 61 crystals, our DFT code and VASP agreed within 0.05 eV on a centre and 1 point on a share nine times in ten, but another choice of orbitals often changes a share by 10 to 60% of itself, and typically moves a centre by 0.1 eV, or by 0.3 for an early metal's d and 0.7 for a metal's p."}, "notes": ["Our DFT code projects the states on free atoms' orbitals, made orthogonal by Löwdin's method, and our own script averages over energy, so counts and shares are approximate.", "A shell's centre is the mean energy of the middle 80% of its filled states, over all its element's atoms, and its marks are the means around their 10% and 90% points. Its count includes its share of the bonds, so a formally empty shell has one too.", "Energies are from the Fermi level, and states are counted down to −12 eV, or −17 for Al 3p. A shell may have gaps between its marks, so its centre is a mean and needn't be a level. Weight in a distant band can pull a mark far out, and the centre too.", "Densities of states are of both spins, and are converged to about 5%, except beside narrow peaks and in dips. Those at the Fermi level are averaged over about 0.1 eV, so beside a steep edge they take in its tail.", "The rest of the states lies in shells that aren't named, such as most elements' outer s, or in no orbital, as between the atoms. Most metals' empty p shells aren't projected on, so their neighbours' counts and shares take in part of that weight."], "caution": "The crystal's structure or ground state is in some doubt; see the notes after the results.", "values": {"filled_shells": {"Pd 4d": {"electrons_per_atom": 9.3, "centre_eV": -4.97, "lower_mark_eV": -6.5, "upper_mark_eV": -3.2}, "Al 3p": {"electrons_per_atom": 2.1, "centre_eV": -4.59, "lower_mark_eV": -8.8, "upper_mark_eV": -1.2}}, "states_at_the_fermi_level_per_eV_per_atom": 0.28, "mean_states_per_eV_per_atom_in_ranges_from_the_fermi_level": {"−1.5 to 0 eV": 0.22, "−0.3 to 0 eV": 0.22, "0 to 0.3 eV": 0.3, "0 to 1.5 eV": 0.39}, "shares_at_the_fermi_level_percent": {"Al 3p": 55, "Pd 4d": 12, "the rest": 33}, "states_at_the_fermi_level_per_eV_per_atom_of_its_element": {"Pd 4d": 0.14, "Al 3p": 0.2}}, "structure": {"cell": {"a": 3.192, "b": 8.291, "c": 4.956, "beta": 107.72}, "sites": [["Pd", "2e", 0.2339, 0.25, 0.4764], ["Al", "2e", 0.9501, 0.25, 0.9174], ["Al", "4f", 0.3627, 0.5345, 0.7319]], "relaxed_in": "r²SCAN", "starting_structure": "a calculated one from the Alexandria database"}, "ground_state": {"method": "r²SCAN", "program": "our DFT code", "energy_above_hull_meV_per_atom": 46, "magnetic_order": "none"}, "notes_on_the_results": {"notes": ["Within 1.5 eV of the Fermi level the density of states, per eV and atom and averaged over about 0.1 eV, is highest (0.47) at +0.95 eV. Within 1.5 eV of the Fermi level it is lowest (0.19) at −0.80 eV.", "The remaining notes are on the crystal's structure and ground state.", "Another structure of this formula, one built by analogy with a form of NiAl₃, in space group Pnma, lies 20 meV per atom below the crystal."]}, "run_times": {"this_property": ["Our DFT code, r²SCAN single point with density of states (8 atoms, 480 k-points, 2,464-point k-mesh for the density of states): 21 s on 16 vCPUs (AMD EPYC)."]}}